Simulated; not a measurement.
{"formula": "Hf6NbBi2", "space_group": "P-62m", "property": "relaxed structure and formation energy", "method": {"name": "r²SCAN", "program": "our DFT code", "known_error": "On compounds other than oxides and halides in our tests, it missed measured formation enthalpies by 0.06 eV per atom and volumes by 1.6% on average. Its competing phases and elements may have used any of our builds. Put on one zero, their energies agreed within 0.13 meV per atom in nine of ten, but about one magnetic run in fifty ended in another state."}, "notes": ["A learned potential took the relaxation's first steps, and DFT finished it. No distortion of lower symmetry was looked for, except any that an order of spins or orbitals brings, so the crystal may be unstable against one.", "The values with spin–orbit coupling rest on a further run, with no atom moved. All the others leave it out. In our tests on six compounds, our DFT code and VASP differed by 0.01 eV per atom on average in the coupling's effect on the formation energy.", "The hull is built from a list of measured and predicted phases of these elements, in the same method. Most of those were relaxed by a learned potential and then loosely by DFT, which in a few left the potential's cell as it was.", "In our tests the cohesive energies of 22 transition metals missed by 0.4 eV per atom on average, and a compound carries its elements' errors in proportion.", "Without spin–orbit coupling, which lowers free atoms of Tl, Pb, Bi and Po, the cohesive energy is too high.", "The states at the Fermi level are averaged over about 0.1 eV.", "A label such as Hf1 counts that element's sites, in the structure's order.", "The formation energy is relative to hcp Hf, bcc Nb and rhombohedral Bi.", "Our list of phases has no other structure of this formula, so none was compared."], "structure": {"cell": {"a": 7.899, "c": 3.763}, "sites": [["Hf", "3f", 0.3869, 0, 0], ["Hf", "3g", 0.7523, 0, 0.5], ["Nb", "1a", 0, 0, 0], ["Bi", "2d", "1/3", "2/3", 0.5]], "relaxed_in": "r²SCAN", "before_relaxation": {"source": "a calculated one from the Alexandria database", "space_group": "P-62m", "cell": {"a": 7.977, "c": 3.744}, "sites": [["Hf", "3f", 0.3819, 0, 0], ["Hf", "3g", 0.7501, 0, 0.5], ["Nb", "1a", 0, 0, 0], ["Bi", "2d", "1/3", "2/3", 0.5]]}}, "values": {"formation_energy_eV_per_atom": -0.094, "energy_above_hull_meV_per_atom": 47, "cohesive_energy_eV_per_atom": 5.56, "band_gap_eV": 0.0, "states_at_fermi_level_per_eV_per_atom": 0.78, "unenhanced_sommerfeld_coefficient_mJ_per_K2_per_mol_of_atoms": 1.85, "density_g_per_cm3": 12.92, "volume_Å3_per_atom": 22.59, "magnetic_order": "none", "formation_energy_with_spin_orbit_eV_per_atom": -0.076, "band_gap_with_spin_orbit_eV": 0.0, "states_at_fermi_level_with_spin_orbit_per_eV_per_atom": 0.8, "dimensions_of_bonding": 3, "is_polar": false, "nearest_neighbours_Å": {"Hf–Nb": 2.71, "Hf–Bi": 3.03}, "neighbours": {"Hf1": "1 Nb at 3.06 Å, 4 Bi at 3.09 Å and 8 Hf (4 at 3.28, 2 at 3.45 and 2 at 3.76 Å)", "Hf2": "2 Nb at 2.71 Å (88° apart), 2 Bi at 3.03 Å and 10 Hf at 3.28 to 3.76 Å", "Nb": "9 Hf (6 at 2.71 and 3 at 3.06 Å) [tricapped trigonal prism]", "Bi": "9 Hf (3 at 3.03 and 6 at 3.09 Å)"}, "shortest_distances_of_other_pairs_Å": {"Nb–Nb": 3.76, "Bi–Bi": 3.76}, "lowest_mixture_of_other_formulas": [{"formula": "Hf2Bi", "space_group": "C2/m", "share_of_atoms": 0.667, "formation_energy_eV_per_atom": -0.212, "structure_is_from": "the Materials Project"}, {"formula": "Hf", "share_of_atoms": 0.222}, {"formula": "Nb", "share_of_atoms": 0.111}], "energy_above_that_mixture_meV_per_atom": 47}, "notes_on_the_results": {"notes": ["No lower state came from starting with parallel spins. The first, coarse run had moments, which died in the relaxation."]}, "run_times": {"relaxation_and_ground_state": ["The learned potential PET-MAD, first guess at the structure, which DFT may not use (9 atoms): 11 s on 4 vCPUs (Intel Xeon).", "Our DFT code, r²SCAN single point, 5 runs (9 atoms): from 15 s (250 k-points, light settings) to 61 s (54 k-points, spin-polarised) on 4 vCPUs, summing to 2.6 min.", "Our DFT code, r²SCAN relaxation, 2 runs (9 atoms, 250 k-points, spin-polarised, 6 steps): 23 to 40 s each on 16 vCPUs.", "Our DFT code, r²SCAN single point with band energies (9 atoms, 275 k-points, bands at 132 k-points): 20 s on 16 vCPUs (Intel Xeon).", "Our DFT code, r²SCAN single point with density of states (9 atoms, 128 k-points, 1,024-point k-mesh for the density of states): 17 s on 4 vCPUs (AMD EPYC).", "Our DFT code, r²SCAN+SOC single point with density of states (9 atoms, 128 k-points, 1,024-point k-mesh for the density of states): 33 s on 16 vCPUs (AMD EPYC).", "Together these used 43 vCPU-minutes."]}}